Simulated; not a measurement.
{"formula": "BiInO4", "space_group": "P2/c", "property": "phonon spectrum", "method": {"name": "harmonic phonons by finite displacements in r²SCAN", "program": "The DFT code for the forces and phonopy 4.13 for the interpolation, with our own scripts for the force constants and sums", "known_error": "In our tests of r²SCAN on insulators without moments, the highest optical frequency at Γ, without any longitudinal shift, was typically 1.3% from the measured one (91 crystals) and the entropy at 298 K 1.2% (62), with nine in ten within about 6 and 4%, but one soft polar mode was 30% too low."}, "notes": ["The force constants are from frozen waves at 8 distinct wavevectors, on a superlattice that is at least 9 Å across. One further wave was calculated apart, and the interpolation doesn't use it.", "The sums over the modes are given whether or not the crystal survives to each temperature, and leave out anharmonicity and thermal expansion.", "An instability between the calculated wavevectors could be missed, as could a weak one to a uniform strain.", "The Debye temperature is that of a Debye spectrum with the same mean frequency, and can lie far from the usual one, which rests on the sound waves.", "Wavevectors q are in the reciprocal axes of the conventional cell.", "The vibrations are calculated without spin–orbit coupling, which can shift them with such heavy atoms.", "The remaining notes are on the crystal's structure and ground state.", "The gap of an oxide of Zn, Cd, In or tetravalent Sn in r²SCAN is often half the real one."], "caution": "Some of these results are doubtful; see the notes after them.", "values": {"has_imaginary_modes": false, "highest_frequency_cm-1": 684, "optical_frequencies_at_gamma_cm-1": [105, 110, 121, 133, 149, 151, 160, 167, 172, 197, 231, 246, 251, 261, 266, 270, 332, 364, 386, 436, 450, 451, 451, 465, 485, 508, 549, 559, 593, 597, 600, 637, 666], "frequencies_at_zone_boundary_cm-1": {"q = (1/2, 1/2, 0)": [63, 64, 96, 111, 118, 118, 151, 154, 156, 170, 172, 176, 207, 220, 232, 252, 256, 261, 300, 329, 394, 415, 418, 432, 468, 473, 476, 496, 507, 538, 558, 592, 607, 617, 660, 684], "q = (0, 1/2, 0)": [63, 66, 88, 96, 109, 130, 132, 138, 154, 162, 188, 188, 204, 227, 246, 252, 256, 266, 306, 315, 401, 413, 415, 429, 466, 467, 480, 525, 539, 545, 556, 597, 608, 631, 638, 662], "q = (0, 0, 1/2)": [67, 67, 85, 85, 108, 108, 140, 140, 158, 158, 191, 191, 216, 216, 218, 218, 256, 256, 310, 310, 405, 405, 429, 429, 449, 449, 492, 492, 542, 542, 596, 596, 605, 605, 655, 655], "q = (1/2, 0, 1/2)": [72, 72, 81, 81, 124, 124, 132, 132, 183, 183, 194, 194, 208, 208, 218, 218, 273, 273, 288, 288, 429, 429, 439, 439, 463, 463, 472, 472, 517, 517, 559, 559, 631, 631, 661, 661], "q = (1/2, 0, 0)": [78, 91, 99, 102, 126, 133, 136, 154, 160, 161, 164, 166, 207, 208, 216, 230, 275, 290, 296, 300, 367, 390, 436, 439, 451, 457, 479, 496, 522, 534, 544, 568, 629, 643, 648, 678], "q = (0, 1/2, 1/2)": [85, 85, 102, 102, 128, 128, 138, 138, 170, 170, 183, 183, 196, 196, 227, 227, 287, 287, 291, 291, 416, 416, 445, 445, 466, 466, 492, 492, 525, 525, 578, 578, 624, 624, 656, 656], "q = (1/2, 1/2, 1/2)": [85, 85, 99, 99, 103, 103, 117, 117, 179, 179, 189, 189, 219, 219, 226, 226, 284, 284, 301, 301, 416, 416, 439, 439, 469, 469, 479, 479, 522, 522, 565, 565, 624, 624, 663, 663]}, "dispersion_cm-1": {"(ζ, 0, 0)": {"ζ = 0": [0, 0, 0, 105, 110, 121, 133, 149, 151, 160, 167, 172, 197, 231, 246, 251, 261, 266, 270, 332, 364, 386, 436, 450, 451, 451, 465, 485, 508, 549, 559, 593, 597, 600, 637, 666], "ζ = 1/4*": [48, 51, 85, 107, 112, 137, 138, 139, 149, 159, 165, 187, 212, 215, 233, 242, 245, 269, 291, 326, 368, 385, 438, 446, 449, 460, 462, 506, 512, 535, 561, 570, 611, 617, 646, 677], "ζ = 1/2": [78, 91, 99, 102, 126, 133, 136, 154, 160, 161, 164, 166, 207, 208, 216, 230, 275, 290, 296, 300, 367, 390, 436, 439, 451, 457, 479, 496, 522, 534, 544, 568, 629, 643, 648, 678]}, "(0, ζ, 0)": {"ζ = 0": [0, 0, 0, 105, 110, 121, 133, 149, 151, 160, 167, 172, 197, 231, 246, 251, 261, 266, 270, 332, 364, 386, 436, 450, 451, 451, 465, 485, 508, 549, 559, 593, 597, 600, 637, 666], "ζ = 1/4*": [34, 43, 47, 103, 115, 126, 135, 137, 162, 171, 177, 180, 186, 241, 242, 259, 260, 263, 281, 326, 381, 397, 429, 444, 447, 469, 485, 488, 527, 547, 555, 593, 604, 615, 635, 669], "ζ = 1/2": [63, 66, 88, 96, 109, 130, 132, 138, 154, 162, 188, 188, 204, 227, 246, 252, 256, 266, 306, 315, 401, 413, 415, 429, 466, 467, 480, 525, 539, 545, 556, 597, 608, 631, 638, 662]}, "(0, 0, ζ)": {"ζ = 0": [0, 0, 0, 105, 110, 121, 133, 149, 151, 160, 167, 172, 197, 231, 246, 251, 261, 266, 270, 332, 364, 386, 436, 450, 451, 451, 465, 485, 508, 549, 559, 593, 597, 600, 637, 666], "ζ = 1/4*": [37, 45, 76, 110, 111, 120, 129, 133, 136, 157, 175, 197, 211, 222, 233, 243, 249, 258, 291, 326, 386, 416, 425, 436, 437, 456, 479, 505, 507, 552, 561, 593, 599, 615, 646, 663], "ζ = 1/2": [67, 67, 85, 85, 108, 108, 140, 140, 158, 158, 191, 191, 216, 216, 218, 218, 256, 256, 310, 310, 405, 405, 429, 429, 449, 449, 492, 492, 542, 542, 596, 596, 605, 605, 655, 655]}}, "density_of_states": {"bin_width_cm-1": 40, "percent_of_modes": [1, 4, 10, 10, 10, 9, 6, 5, 1, 2, 8, 9, 5, 6, 4, 6, 5, 0]}, "mean_frequency_cm-1": 330, "mean_frequency_by_element_cm-1": {"Bi": 152, "In": 167, "O": 415}, "debye_temperature_of_the_mean_frequency_K": 633, "widest_gap_cm-1": 32, "branch_groups": [{"branches": 20, "range_cm-1": [0, 332], "kinetic_energy_percent": {"O": 43, "In": 29, "Bi": 29}}, {"branches": 16, "range_cm-1": [364, 684], "kinetic_energy_percent": {"O": 97}}], "zero_point_energy_meV_per_atom": 61.4, "vibrational_free_energy_meV_per_atom": {"50 K": 61, "100 K": 59, "200 K": 49, "298 K": 30, "600 K": -63, "1000 K": -242}, "vibrational_entropy_J_per_K_mol_atoms": {"50 K": 1.7, "100 K": 5.9, "200 K": 14.4, "298 K": 21.5, "600 K": 36.7, "1000 K": 49.0}, "isochoric_heat_capacity_J_per_K_mol_atoms": {"50 K": 3.6, "100 K": 8.8, "200 K": 15.9, "298 K": 19.7, "600 K": 23.3, "1000 K": 24.3}, "isochoric_specific_heat_at_298_K_J_per_g_K": 0.304, "mean_on_site_force_constant_N_per_m": {"Bi": 421, "In": 241, "O": 188}, "rms_displacement_along_one_axis_at_298_K_Å": null, "rms_displacement_along_one_axis_at_0_K_Å": null, "rms_displacement_by_axis_at_298_K_Å": null}, "structure": {"cell": {"a": 4.947, "b": 5.876, "c": 5.395, "beta": 91.66}, "sites": [["Bi", "2e", 0, 0.1746, 0.25], ["In", "2f", 0.5, 0.6725, 0.25], ["O", "4g", 0.2277, 0.0991, 0.9301], ["O", "4g", 0.2663, 0.3965, 0.4183]], "relaxed_in": "r²SCAN", "starting_structure": "a calculated one from the Open Quantum Materials Database"}, "ground_state": {"method": "r²SCAN", "program": "dft", "energy_above_hull_meV_per_atom": 28, "magnetic_order": "none"}, "notes_on_the_results": {"notes": ["With so small a gap the electrons are smeared by 0.15 eV, as a metal's are, which can put some of them across it.", "The band gap in r²SCAN is too small for Born charges, so the LO–TO splitting is left out near Γ, and the top of each band of modes may be too low. So may the highest frequency, and any gap between the bands may be too wide or not be real.", "No mode is imaginary at the wavevectors that were calculated. Between them the interpolation dips to 28i cm⁻¹ in a few modes, which is probably its own error. Calculated directly at q = (1/5, 0, −1/5), where it gave 28i, the lowest mode is 41 cm⁻¹. At its other dips, calculated directly, the lowest mode is 18 cm⁻¹ at q = (0, 1/8, 0).", "The zone's boundary is listed only where a wave doubles the cell. The softest mode there has 68% of its kinetic energy on Bi and 25% on In. Bi moves furthest.", "The displacements are unsettled and may be far off, and the sums at 50 to 200 K are less sure than the rest, since they rest on the longest waves, which the interpolation makes too soft.", "The dispersion's lines are in the reciprocal axes of the conventional cell, and run from Γ up to the wave that doubles the primitive cell. A point with * is interpolated, which is least sure for the lowest branches, and can make a real mode imaginary. On a superlattice under 10 Å across, a low mode with * can be off by half or more, as one was in our test of HfVGe. Here the interpolation may well make the lowest modes too soft. Without the LO–TO splitting, its longitudinal modes may be too low at ζ = 0, and any interpolated point is less sure."]}, "run_times": {"this_property": ["r²SCAN single point, 107 runs: from 12 s (12 atoms, 384 k-points) to 8.4 min (96 atoms, 64 k-points) on 16 vCPUs (AMD EPYC), summing to 2.2 h.", "phonopy, phonon spectrum and thermal properties from given force constants (12 atoms): 2 s on 4 vCPUs (AMD EPYC).", "phonopy, phonon density of states from given force constants (12 atoms): 2 s on 4 vCPUs (Intel Xeon).", "phonopy, phonon dispersion from given force constants (12 atoms): 2 s on 4 vCPUs (Intel Xeon).", "Together these used 36 vCPU-hours."]}}